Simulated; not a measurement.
{"material": "amorphous SiO₂/largely crystalline HfO₂ with an oxide layer of 75% Ti and 25% V", "family": "dipole layers between amorphous silica and largely crystalline hafnia", "design": {"dopant": "V", "codopant": "Ti", "share": 75}, "added_cations_1e14_per_cm2": {"Ti": 5.44, "V": 1.81}, "method": "Learned potentials made this structure. NEP89 quenched the two films, and PET-MAD relaxed them, and then, with every mass set to 25 u, melted the middle of the stack at 5000 K, held it at 3200 K for 4.5 ps, cooled it to 1400 K in 9 ps and then to 100 K, and relaxed it. r²SCAN at 500 eV (PAW, Γ point, dipole correction) then relaxed it for up to 12 steps, towards 0.12 eV/Å. Atoms tagged 0 stayed where the potentials put them, and those tagged 2 moved as one body. The undoped stacks' and crystalline oxides' values were calculated beforehand in the DFT code, with the same PAW files. A threshold shift is the vacuum step of a blank, which is the same stack with a layer of HfO₂, less this stack's.", "check_against_measurements": "This method missed its check: for six elements, differences between mean shifts were 0.32 V off, where 0.25 was allowed and predicting no change gives 0.44. That supports a large change's direction, and not its size. The other quantities are unchecked. Measured with Ti alone, in other stacks: about +0.25 V for 1 nm of its oxide (Maeng et al., Applied Physics Letters 96, 082905, 2010). No measured shift was compared for V.", "limits": "There is no silicon channel, gate metal or fixed charge, and the layer was put at the interface by hand. The potentials have no explicit long-range electrostatics. PET-MAD's energies favour large dipoles more than r²SCAN's do, so it probably exaggerates differences between layers. The slab's free faces can set its gap. The melt's height is fixed by an assumed volume for each oxide, which the added thickness mostly repeats.", "note": "This is one small glass. Its step scatters from glass to glass by 0.6 to 1.2 V, depending on the layer, so only the mean of many is a prediction. A state's shares are as the DFT code divides it among the atoms, and another division would give other shares.", "zero_of_the_shifts": "The blank only adds HfO₂ to HfO₂, which should shift nothing, yet its vacuum step lies 0.26 ± 0.05 V from that of the stack with no layer, for an unknown cause. So the zero of these shifts is unsure by about that much, and those from the blank were mostly more negative than the measured ones. This layer's mean shift is negative from the blank and positive from the stack with no layer, so the calculation doesn't show which way it moves a threshold.", "threshold_shift_of_all_cells_V": {"mean": -0.18, "standard_error": 0.066, "cells": 126, "mean_from_the_stack_with_no_layer": 0.095}, "r2SCAN": {"vacuum_step_hafnia_less_silica_eV": -1.757, "slab_gap_eV": 3.042, "highest_filled_state_shares": {"O": 0.94, "Si": 0.02, "Hf": 0.01, "Ti": 0.04, "V": 0.0}, "lowest_empty_state_shares": {"O": 0.23, "Si": 0.0, "Hf": 0.03, "Ti": 0.27, "V": 0.47}, "threshold_shift_V": 0.149, "largest_force_left_eV_per_angstrom": 0.082, "dopants": {"Ti": {"effective_coordination_number": 3.94, "oxygen_bond_angstrom": 1.847, "share_of_its_oxygens_on_Si": 0.29, "share_of_its_oxygens_on_Hf": 0.5}, "V": {"effective_coordination_number": 3.95, "oxygen_bond_angstrom": 1.703, "share_of_its_oxygens_on_Si": 0.12, "share_of_its_oxygens_on_Hf": 0.5}}, "Si_O_Si_bridges": 41, "oxygens_on_one_Si": 14, "O_O_bonds": 0}, "structure_from_the_learned_potentials": {"cell_angstrom": [10.5, 10.5, 29.0], "elements": "O O O Si O Si O Si O O O Si Si O Si O Si O O Si O O O Si Si O O O Si Si O Si O Si O Si O Si O Si O O Si O Si O O O O Si O O O O O O O O O O Si O Si O Si O O O O O Si O Hf Hf O Hf O O O O O O Hf O Hf Hf O Hf O Hf O O O O O Hf Hf Hf O O Hf O Hf O O O O Hf Hf O O O Hf O O O Hf O O Hf O O O Hf O O O O O O Hf O Hf O O O Hf O O Hf O O Hf O O O O Ti O O Ti O O V V O O Ti O Ti O Ti O O O O O Ti O", "tags": "1110100110100011111010010000001110010101011001001011010100111100100011102221121221221211112211121112121211212121221211222122212121112122121212211111111111111111111111111", "positions_angstrom": [[2.33, 6.23, 9.881], [6.891, 1.95, 18.047], [4.549, 0.81, 9.816], [3.048, 6.274, 8.412], [6.402, 8.578, 9.544], [3.704, 4.766, 5.947], [3.866, 1.414, 7.457], [5.456, 1.57, 10.995], [1.304, 5.603, 14.294], [5.513, 8.206, 5.332], [5.887, 5.923, 10.064], [8.765, 9.824, 6.265], [5.03, 0.634, 8.274], [2.208, 0.648, 5.508], [9.64, 8.872, 11.141], [5.274, 8.498, 11.758], [5.688, 7.229, 8.995], [8.556, 2.806, 15.828], [8.896, 1.791, 9.621], [8.962, 6.721, 6.456], [6.562, 0.347, 11.195], [8.94, 5.704, 7.736], [10.147, 10.12, 5.42], [1.653, 7.536, 10.621], [7.987, 1.631, 8.252], [7.657, 6.452, 5.486], [0.04, 3.918, 8.893], [5.44, 9.821, 7.383], [5.764, 9.775, 5.776], [8.961, 4.293, 8.532], [7.768, 5.527, 15.08], [7.676, 5.967, 13.464], [0.973, 1.208, 9.236], [3.611, 1.467, 5.857], [2.461, 5.691, 5.344], [6.548, 9.211, 11.051], [8.666, 0.412, 7.455], [8.179, 6.578, 16.264], [1.766, 6.825, 7.591], [0.865, 10.076, 9.109], [6.324, 6.992, 7.53], [8.086, 4.535, 9.85], [0.731, 3.32, 12.609], [6.371, 1.542, 8.324], [6.106, 6.777, 5.924], [10.425, 9.57, 12.414], [8.414, 3.063, 7.602], [5.112, 5.533, 5.521], [9.911, 9.679, 9.76], [1.471, 6.856, 5.982], [3.749, 5.423, 15.72], [1.863, 9.003, 9.9], [4.819, 0.511, 5.18], [0.328, 4.819, 12.11], [8.879, 8.308, 6.861], [4.601, 1.863, 12.307], [3.632, 4.993, 7.568], [3.628, 3.132, 5.534], [7.258, 4.894, 12.275], [0.416, 1.612, 16.428], [10.147, 2.822, 15.562], [0.299, 4.155, 16.306], [1.202, 9.896, 5.927], [1.726, 8.403, 5.447], [6.749, 4.603, 10.738], [1.096, 9.805, 7.531], [4.09, 7.516, 8.61], [7.354, 10.024, 5.448], [8.07, 8.748, 11.476], [6.045, 3.112, 10.636], [10.444, 2.383, 9.76], [10.402, 6.494, 5.714], [4.087, 9.379, 23.386], [9.343, 9.374, 23.398], [5.233, 0.626, 23.82], [2.769, 9.562, 19.598], [9.928, 5.187, 19.123], [0.307, 2.374, 22.001], [9.423, 9.82, 17.76], [5.559, 5.878, 22.001], [5.229, 4.129, 23.815], [4.551, 9.082, 18.898], [4.083, 5.876, 23.385], [8.089, 2.374, 21.815], [5.804, 7.595, 18.347], [1.424, 0.626, 22.283], [6.795, 0.571, 20.186], [0.6, 3.922, 18.342], [9.723, 2.512, 18.616], [8.314, 6.02, 19.715], [0.31, 9.376, 22.002], [8.084, 5.878, 21.814], [2.37, 2.554, 17.998], [9.35, 0.536, 19.999], [4.069, 0.935, 19.628], [1.419, 7.625, 22.279], [2.514, 0.977, 16.235], [0.177, 0.697, 18.453], [6.99, 9.384, 18.054], [2.793, 0.631, 23.758], [1.049, 6.231, 16.086], [10.486, 7.62, 23.813], [2.897, 5.772, 19.671], [5.229, 7.626, 23.816], [1.511, 0.665, 20.134], [3.192, 2.804, 15.465], [8.047, 0.626, 23.776], [4.138, 3.362, 13.505], [4.084, 2.376, 23.388], [4.352, 0.611, 16.786], [2.832, 5.873, 21.796], [4.444, 5.187, 12.716], [1.42, 4.124, 22.28], [2.838, 9.387, 21.798], [10.453, 2.825, 13.979], [5.564, 9.379, 22.006], [5.57, 0.415, 18.324], [9.375, 7.73, 19.842], [2.79, 4.127, 23.754], [9.341, 2.372, 23.397], [0.304, 5.873, 21.997], [2.48, 7.677, 16.515], [8.044, 7.627, 23.771], [6.675, 4.127, 22.297], [10.486, 4.123, 23.815], [0.568, 7.975, 14.609], [2.837, 2.374, 21.797], [7.332, 4.14, 20.124], [2.79, 7.628, 23.748], [7.806, 8.084, 15.773], [8.324, 9.342, 19.694], [2.284, 3.161, 12.874], [9.338, 5.872, 23.396], [6.819, 7.62, 20.142], [8.043, 4.125, 23.771], [8.093, 9.384, 21.815], [7.988, 2.255, 19.691], [10.49, 0.623, 23.818], [2.087, 7.656, 20.01], [6.679, 0.627, 22.3], [4.496, 6.252, 18.746], [5.563, 2.376, 22.007], [6.674, 7.627, 22.298], [7.441, 6.331, 17.748], [10.478, 7.443, 10.901], [2.071, 5.322, 17.805], [9.538, 10.148, 14.99], [6.77, 2.41, 15.99], [1.639, 4.023, 20.155], [2.093, 7.32, 12.158], [8.19, 9.754, 16.298], [5.277, 7.744, 16.403], [5.892, 2.878, 14.55], [0.378, 9.56, 14.135], [3.875, 7.156, 15.706], [9.123, 6.621, 13.188], [5.323, 3.548, 16.975], [3.108, 2.5, 19.833], [6.392, 6.96, 13.483], [4.757, 6.998, 12.748], [9.742, 6.617, 16.625], [3.68, 3.905, 16.906], [1.791, 10.431, 14.657], [3.807, 7.766, 14.129], [0.212, 2.449, 11.344], [4.096, 3.897, 19.612], [6.991, 0.515, 15.883], [0.476, 6.408, 12.9], [1.893, 10.208, 17.818]]}, "structure_after_r2SCAN": {"cell_angstrom": [10.5, 10.5, 29.0], "elements": "O O O Si O Si O Si O O O Si Si O Si O Si O O Si O O O Si Si O O O Si Si O Si O Si O Si O Si O Si O O Si O Si O O O O Si O O O O O O O O O O Si O Si O Si O O O O O Si O Hf Hf O Hf O O O O O O Hf O Hf Hf O Hf O Hf O O O O O Hf Hf Hf O O Hf O Hf O O O O Hf Hf O O O Hf O O O Hf O O Hf O O O Hf O O O O O O Hf O Hf O O O Hf O O Hf O O Hf O O O O Ti O O Ti O O V V O O Ti O Ti O Ti O O O O O Ti O", "tags": "1110100110100011111010010000001110010101011001001011010100111100100011102221121221221211112211121112121211212121221211222122212121112122121212211111111111111111111111111", "positions_angstrom": [[2.314, 6.252, 9.88], [6.738, 2.051, 17.947], [4.53, 0.818, 9.808], [3.048, 6.274, 8.412], [6.391, 8.61, 9.512], [3.704, 4.766, 5.947], [3.866, 1.414, 7.457], [5.414, 1.608, 10.983], [1.216, 5.704, 14.268], [5.513, 8.206, 5.332], [5.888, 5.95, 10.048], [8.765, 9.824, 6.265], [5.03, 0.634, 8.274], [2.208, 0.648, 5.508], [9.582, 8.91, 11.082], [5.2, 8.563, 11.68], [5.688, 7.249, 8.982], [8.382, 2.94, 15.742], [8.888, 1.793, 9.618], [8.962, 6.721, 6.456], [6.526, 0.391, 11.195], [8.94, 5.704, 7.736], [10.147, 10.12, 5.42], [1.588, 7.553, 10.581], [7.987, 1.631, 8.252], [7.657, 6.452, 5.486], [0.04, 3.918, 8.893], [5.44, 9.821, 7.383], [5.764, 9.775, 5.776], [8.961, 4.293, 8.532], [7.637, 5.642, 15.048], [7.599, 6.03, 13.42], [0.973, 1.222, 9.238], [3.611, 1.467, 5.857], [2.461, 5.691, 5.344], [6.506, 9.259, 11.014], [8.666, 0.412, 7.455], [8.007, 6.739, 16.204], [1.766, 6.825, 7.591], [0.847, 10.097, 9.094], [6.324, 6.992, 7.53], [8.079, 4.53, 9.849], [0.62, 3.395, 12.559], [6.371, 1.542, 8.324], [6.106, 6.777, 5.924], [10.352, 9.629, 12.353], [8.414, 3.063, 7.602], [5.112, 5.533, 5.521], [9.876, 9.715, 9.71], [1.471, 6.856, 5.982], [3.684, 5.553, 15.668], [1.831, 9.024, 9.893], [4.819, 0.511, 5.18], [0.234, 4.886, 12.032], [8.879, 8.308, 6.861], [4.526, 1.911, 12.275], [3.632, 4.993, 7.568], [3.628, 3.132, 5.534], [7.219, 4.922, 12.261], [0.234, 1.783, 16.37], [9.97, 2.981, 15.492], [0.074, 4.331, 16.229], [1.202, 9.896, 5.927], [1.726, 8.403, 5.447], [6.732, 4.624, 10.719], [1.096, 9.805, 7.531], [4.09, 7.516, 8.61], [7.354, 10.024, 5.448], [8.02, 8.788, 11.442], [6.008, 3.144, 10.62], [10.432, 2.391, 9.743], [10.402, 6.494, 5.714], [3.855, 9.548, 23.298], [9.112, 9.543, 23.31], [5.002, 0.795, 23.732], [2.556, 9.735, 19.508], [9.721, 5.352, 19.047], [0.076, 2.543, 21.914], [9.208, 9.991, 17.675], [5.328, 6.046, 21.913], [4.998, 4.297, 23.728], [4.341, 9.252, 18.822], [3.851, 6.044, 23.298], [7.858, 2.543, 21.728], [5.588, 7.759, 18.263], [1.193, 0.795, 22.196], [6.575, 0.739, 20.106], [0.388, 4.091, 18.251], [9.522, 2.679, 18.555], [8.101, 6.176, 19.626], [0.079, 9.544, 21.915], [7.853, 6.046, 21.727], [2.168, 2.716, 17.914], [9.138, 0.697, 19.925], [3.844, 1.1, 19.558], [1.188, 7.793, 22.192], [2.329, 1.142, 16.167], [-0.038, 0.854, 18.375], [6.776, 9.549, 17.952], [2.562, 0.799, 23.671], [0.862, 6.418, 16.013], [10.255, 7.789, 23.726], [2.655, 5.959, 19.579], [4.998, 7.795, 23.729], [1.291, 0.83, 20.052], [3.03, 2.945, 15.391], [7.816, 0.795, 23.689], [4.026, 3.439, 13.423], [3.852, 2.544, 23.3], [4.166, 0.777, 16.725], [2.601, 6.041, 21.709], [4.363, 5.251, 12.628], [1.189, 4.293, 22.193], [2.607, 9.555, 21.711], [10.31, 2.955, 13.92], [5.333, 9.548, 21.919], [5.362, 0.568, 18.271], [9.153, 7.895, 19.761], [2.558, 4.296, 23.667], [9.11, 2.54, 23.31], [0.073, 6.042, 21.91], [2.352, 7.802, 16.416], [7.813, 7.795, 23.684], [6.443, 4.295, 22.21], [10.255, 4.292, 23.728], [0.435, 8.097, 14.57], [2.605, 2.542, 21.71], [7.117, 4.298, 20.034], [2.559, 7.797, 23.661], [7.623, 8.228, 15.671], [8.106, 9.505, 19.608], [2.173, 3.249, 12.826], [9.107, 6.041, 23.309], [6.602, 7.786, 20.051], [7.812, 4.294, 23.684], [7.862, 9.552, 21.728], [7.785, 2.42, 19.603], [10.259, 0.792, 23.731], [1.864, 7.833, 19.922], [6.447, 0.796, 22.213], [4.27, 6.443, 18.694], [5.332, 2.545, 21.92], [6.442, 7.796, 22.21], [7.239, 6.495, 17.667], [10.404, 7.478, 10.827], [1.873, 5.484, 17.714], [9.388, 10.274, 14.914], [6.606, 2.521, 15.92], [1.419, 4.193, 20.066], [1.982, 7.354, 12.128], [7.999, 9.9, 16.204], [5.118, 7.925, 16.312], [5.753, 3.044, 14.489], [0.235, 9.678, 14.081], [3.745, 7.28, 15.606], [9.046, 6.688, 13.159], [5.154, 3.641, 16.931], [2.892, 2.673, 19.754], [6.324, 7.033, 13.386], [4.696, 7.057, 12.659], [9.564, 6.809, 16.584], [3.519, 4.042, 16.833], [1.628, 10.58, 14.588], [3.712, 7.834, 14.009], [0.15, 2.468, 11.329], [3.868, 4.075, 19.522], [6.813, 0.655, 15.736], [0.395, 6.456, 12.852], [1.684, 10.363, 17.74]]}, "run_times": ["melt and quench of 2 cells with the learned potential PET-MAD, 64 runs (169 atoms): 1,965 to 6,290 s each on 4 vCPUs (AMD EPYC, Intel Xeon).", "r²SCAN relaxation, 128 runs (169 atoms): 113 to 1,026 s each on 16 vCPUs (AMD EPYC, Intel Xeon).", "HSE06 single point, 4 runs (169 atoms): 698 to 1,092 s each on 16 vCPUs (AMD EPYC, Intel Xeon)."]}